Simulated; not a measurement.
{"formula": "YTe3", "space_group": "Cmcm", "property": "relaxed structure and ground state", "method": {"name": "r²SCAN+D3", "program": "dft", "in_general": "The crystal is relaxed with density functional theory in a plane-wave PAW code, using r²SCAN+D3, with spin. That is r²SCAN, a meta-GGA functional, with the D3(BJ) correction for dispersion forces. DFT starts from a learned potential's guess (PET-MAD or PET-OMat) where that lies near the starting structure, and from the starting structure too where the guess goes far. A few collinear magnetic orders are tried wherever a moment survives, and the relaxation keeps the starting symmetry unless such an order lowers it. All this is at 0 K, for perfectly ordered crystals, without zero-point energy, spin–orbit coupling or a Hubbard U. D3 adds an attraction between pairs of atoms, whose strength goes by their elements and their numbers of neighbours. It is used with Becke–Johnson damping and without its three-body term. D4 has one, but its pair terms differ too, since they depend on charges and have other fitted numbers. In the binding between layers, chains or molecules, that difference outweighed the triples in about half of 38 crystals that we compared. For some elements the pairs' strength can change abruptly with the number of neighbours, which put steps of up to 75 meV per atom in the energies of their measured crystals as we scaled the cells. Such steps turned up with Cr, Mn, Fe, Co, Ni, Ge, Mo, Tc, Ru, Pd, In, Sn, W, Re, Tl and Pb, though seldom with some of them."}, "structure": {"cell": {"a": 4.265, "b": 25.72, "c": 4.357}, "sites": [["Y", "4c", 0, 0.1702, 0.25], ["Te", "4c", 0, 0.2941, 0.25], ["Te", "4c", 0, 0.5727, 0.25], ["Te", "4c", 0, 0.9272, 0.25]], "relaxed_in": "r²SCAN+D3", "starting_structure": "a calculated one from the Materials Project", "before_relaxation": {"space_group": "Cmcm", "cell": {"a": 4.337, "b": 26.363, "c": 4.338}, "sites": [["Y", "4c", 0, 0.1716, 0.25], ["Te", "4c", 0, 0.2932, 0.25], ["Te", "4c", 0, 0.5756, 0.25], ["Te", "4c", 0, 0.9244, 0.25]]}}, "values": {"volume_Å3_per_atom": 29.87, "density_g_per_cm3": 6.56, "formation_energy_eV_per_atom": -1.086, "band_gap_eV": 0.0, "magnetic_order": "none"}, "notes_on_the_results": {"notes": ["Relaxed YTe₃: space group Cmcm, 8 atoms in the primitive cell, 29.87 Å³ per atom, 6.56 g/cm³", "Neighbours: Y has 9 Te at 3.18 to 3.32 Å. Te1 has 5 Y (4 at 3.18 and 1 at 3.19 Å). Te2 has 4 Te at 3.05 Å and 2 Y at 3.29 Å. Te3 has 4 Te at 3.05 Å and 2 Y at 3.32 Å.", "The strongest bonds, judged by their lengths, form layers, and the shortest contact between those is Te–Te at 4.31 Å.", "Formation energy: −1.086 eV per atom, from hcp Y (space group P6_3/mmc, ferromagnetic in r²SCAN+D3, unlike the real metal; the moments lower it by about 40 meV per atom) and trigonal Te (space group P3_121).", "Magnetism: no moments. No lower state came from starting with parallel spins.", "Band gap (r²SCAN+D3): none, so it is a metal. The density of states at the Fermi level, averaged over about 0.1 eV, is 0.20 per eV per atom."]}, "run_times": {"this_calculation": ["r²SCAN+D3 single point, 4 runs (8 atoms): from 7 s (160 k-points, light settings) to 12 s (160 k-points, spin-polarised, light settings) on 4 vCPUs (AMD EPYC), summing to 37 s.", "r²SCAN+D3 relaxation, 2 runs (8 atoms, 7 steps): 14 s (144 k-points) and 14 s (480 k-points) on 16 vCPUs (AMD EPYC).", "r²SCAN+D3 single point with band energies (8 atoms, 243 k-points, bands at 177 k-points): 14 s on 16 vCPUs (AMD EPYC).", "s-dftd3, D3 dispersion energies at several volumes (8 atoms): 1 s on 4 vCPUs (Intel Xeon).", "Together these used 14 vCPU-minutes."]}}